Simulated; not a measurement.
{"formula": "Rb2O2H2SeCl4", "space_group": "Cmc2_1", "property": "phonon spectrum", "method": {"name": "harmonic phonons by finite displacements in r²SCAN", "program": "The DFT code for the forces and phonopy 4.13 for the interpolation, with our own scripts for the force constants and sums", "known_error": "In our tests of r²SCAN on insulators without moments, the highest optical frequency at Γ, without any longitudinal shift, was typically 1.3% from the measured one (91 crystals) and the entropy at 298 K 1.2% (62), with nine in ten within about 6 and 4%, but one soft polar mode was 30% too low."}, "notes": ["The force constants are from frozen waves at 6 distinct wavevectors, on a superlattice that is at least 14 Å across.", "The LO–TO splitting is from Born charges and ε∞ found by perturbation theory with r²SCAN.", "The sums over the modes are given whether or not the crystal survives to each temperature, and leave out anharmonicity and thermal expansion.", "An instability between the calculated wavevectors could be missed, as could a weak one to a uniform strain.", "The Debye temperature is that of a Debye spectrum with the same mean frequency, and can lie far from the usual one, which rests on the sound waves.", "The dispersion's lines are in the reciprocal axes of the conventional cell, and run from Γ up to the wave that doubles the primitive cell. A point with * is interpolated, which is least sure for the lowest branches, and can make a real mode imaginary. At ζ = 0 the longitudinal modes have their shift for that direction.", "Wavevectors q are in the reciprocal axes of the conventional cell.", "The remaining notes are on the crystal's structure and ground state.", "The gap in r²SCAN is typically 20 to 30% too narrow, by our tests."], "structure": {"cell": {"a": 10.445, "b": 9.981, "c": 9.229}, "sites": [["Rb", "8b", 0.2141, 0.2411, 0], ["O", "4a", 0, 0.04, 0.9975], ["O", "4a", 0, 0.4546, 0.9498], ["H", "4a", 0, 0.0035, 0.4041], ["H", "4a", 0, 0.0331, 0.5663], ["Se", "4a", 0, 0.4876, 0.7785], ["Cl", "4a", 0, 0.2421, 0.7017], ["Cl", "4a", 0, 0.2654, 0.2897], ["Cl", "8b", 0.2376, 0.4955, 0.7492]], "relaxed_in": "r²SCAN", "starting_structure": "a measured one from the Crystallography Open Database"}, "values": {"has_imaginary_modes": false, "highest_frequency_cm-1": 3804, "optical_frequencies_at_gamma_cm-1": [36, 47, 48, 51, 53, 56, 56, 56, 61, 63, 66, 68, 70, 74, 74, 78, 83, 87, 89, 90, 92, 102, 110, 115, 118, 121, 126, 126, 127, 129, 134, 140, 141, 148, 154, 159, 161, 164, 172, 181, 186, 194, 203, 241, 245, 265, 284, 288, 294, 297, 305, 328, 350, 430, 446, 926, 942, 1618, 1628, 3688, 3689, 3800, 3804], "frequencies_at_zone_boundary_cm-1": {"q = (0, 0, 1/2)": [26, 26, 32, 32, 48, 48, 50, 50, 58, 58, 58, 58, 61, 61, 67, 67, 71, 71, 80, 80, 88, 88, 97, 97, 109, 109, 119, 119, 122, 122, 128, 128, 134, 134, 139, 139, 156, 156, 160, 160, 177, 177, 178, 178, 195, 195, 243, 243, 275, 275, 286, 286, 313, 313, 338, 338, 439, 439, 940, 940, 1623, 1623, 3689, 3689, 3803, 3803], "q = (1/2, 1/2, 0)": [27, 35, 40, 42, 46, 48, 49, 51, 54, 56, 60, 64, 67, 67, 71, 72, 74, 80, 81, 84, 86, 91, 91, 94, 101, 106, 111, 114, 119, 124, 126, 130, 135, 136, 143, 143, 148, 150, 155, 160, 173, 180, 194, 198, 214, 235, 243, 244, 274, 283, 285, 294, 311, 327, 330, 345, 429, 458, 926, 940, 1623, 1628, 3688, 3690, 3801, 3802], "q = (1/2, 1/2, 1/2)": [36, 36, 39, 39, 43, 43, 50, 50, 55, 55, 63, 63, 70, 70, 73, 73, 78, 78, 82, 82, 86, 86, 92, 92, 105, 105, 115, 115, 122, 122, 127, 127, 136, 136, 141, 141, 151, 151, 157, 157, 177, 177, 196, 196, 226, 226, 240, 240, 280, 280, 289, 289, 318, 318, 336, 336, 441, 441, 935, 935, 1624, 1624, 3689, 3689, 3802, 3802], "q = (1, 0, 0)": [37, 40, 41, 48, 50, 51, 52, 53, 56, 56, 60, 66, 66, 66, 69, 76, 79, 81, 84, 85, 88, 93, 93, 96, 96, 110, 111, 111, 113, 124, 125, 126, 128, 133, 141, 142, 145, 147, 148, 157, 169, 179, 189, 195, 213, 221, 234, 240, 267, 286, 291, 293, 301, 303, 333, 350, 429, 450, 926, 938, 1618, 1628, 3689, 3689, 3800, 3802], "q = (1, 0, 1/2)": [41, 41, 46, 46, 48, 48, 53, 53, 60, 60, 62, 62, 70, 70, 70, 70, 82, 82, 85, 85, 88, 88, 92, 92, 103, 103, 110, 110, 122, 122, 124, 124, 132, 132, 143, 143, 146, 146, 152, 152, 183, 183, 184, 184, 213, 213, 236, 236, 274, 274, 288, 288, 308, 308, 341, 341, 439, 439, 933, 933, 1623, 1623, 3689, 3689, 3801, 3801]}, "dispersion_cm-1": {"(ζ, 0, 0)": {"ζ = 0": [0, 0, 0, 36, 47, 48, 51, 54, 55, 56, 57, 61, 63, 66, 70, 72, 74, 78, 83, 87, 89, 89, 90, 92, 102, 110, 115, 118, 121, 125, 126, 127, 130, 134, 140, 141, 147, 154, 159, 161, 164, 172, 186, 194, 203, 241, 243, 245, 265, 284, 294, 297, 305, 325, 340, 350, 430, 479, 926, 942, 1618, 1628, 3688, 3689, 3800, 3804], "ζ = 1/2*": [23, 25, 41, 42, 48, 49, 53, 55, 56, 58, 59, 62, 64, 69, 72, 75, 76, 79, 82, 84, 84, 87, 92, 95, 99, 110, 112, 116, 119, 123, 124, 127, 130, 138, 140, 141, 147, 150, 152, 160, 165, 187, 194, 197, 209, 236, 238, 246, 266, 283, 297, 303, 309, 310, 333, 336, 427, 462, 926, 940, 1617, 1628, 3688, 3689, 3800, 3803], "ζ = 1": [37, 40, 41, 48, 50, 51, 52, 53, 56, 56, 60, 66, 66, 66, 69, 76, 79, 81, 84, 85, 88, 93, 93, 96, 96, 110, 111, 111, 113, 124, 125, 126, 128, 133, 141, 142, 145, 147, 148, 157, 169, 179, 189, 195, 213, 221, 234, 240, 267, 286, 291, 293, 301, 303, 333, 350, 429, 450, 926, 938, 1618, 1628, 3689, 3689, 3800, 3802]}, "(0, ζ, 0)": {"ζ = 0": [0, 0, 0, 36, 47, 48, 51, 53, 56, 56, 57, 61, 63, 66, 68, 71, 74, 78, 83, 87, 87, 89, 90, 95, 102, 110, 115, 118, 121, 125, 126, 127, 129, 136, 140, 143, 147, 154, 159, 163, 164, 172, 181, 189, 194, 236, 243, 245, 265, 284, 288, 297, 305, 328, 329, 350, 430, 446, 926, 943, 1627, 1628, 3688, 3693, 3800, 3804], "ζ = 1/2*": [27, 31, 42, 45, 45, 49, 51, 53, 54, 55, 55, 59, 65, 66, 70, 75, 76, 77, 80, 87, 88, 92, 92, 93, 99, 110, 114, 116, 118, 124, 128, 128, 132, 135, 139, 145, 149, 150, 152, 160, 177, 179, 187, 188, 206, 236, 239, 243, 275, 284, 286, 291, 297, 317, 331, 358, 432, 458, 926, 940, 1625, 1628, 3688, 3691, 3801, 3802], "ζ = 1": [37, 40, 41, 48, 50, 51, 52, 53, 56, 56, 60, 66, 66, 66, 69, 76, 79, 81, 84, 85, 88, 93, 93, 96, 96, 110, 111, 111, 113, 124, 125, 126, 128, 133, 141, 142, 145, 147, 148, 157, 169, 179, 189, 195, 213, 221, 234, 240, 267, 286, 291, 293, 301, 303, 333, 350, 429, 450, 926, 938, 1618, 1628, 3689, 3689, 3800, 3802]}, "(0, 0, ζ)": {"ζ = 0": [0, 0, 0, 36, 47, 48, 51, 53, 55, 56, 57, 61, 64, 66, 68, 70, 74, 74, 83, 86, 87, 90, 91, 92, 102, 113, 115, 118, 121, 125, 126, 127, 129, 134, 140, 141, 154, 157, 159, 161, 166, 172, 181, 186, 194, 203, 241, 248, 269, 284, 288, 294, 297, 316, 328, 350, 430, 446, 938, 942, 1618, 1628, 3689, 3689, 3803, 3804], "ζ = 1/4*": [14, 17, 26, 34, 42, 45, 52, 55, 55, 57, 58, 61, 64, 66, 67, 68, 72, 73, 78, 84, 88, 89, 93, 96, 105, 113, 116, 118, 120, 126, 127, 129, 129, 134, 139, 141, 155, 158, 158, 161, 169, 174, 180, 185, 194, 200, 242, 246, 271, 284, 285, 288, 307, 316, 331, 346, 433, 444, 938, 942, 1619, 1626, 3689, 3689, 3803, 3803], "ζ = 1/2": [26, 26, 32, 32, 48, 48, 50, 50, 58, 58, 58, 58, 61, 61, 67, 67, 71, 71, 80, 80, 88, 88, 97, 97, 109, 109, 119, 119, 122, 122, 128, 128, 134, 134, 139, 139, 156, 156, 160, 160, 177, 177, 178, 178, 195, 195, 243, 243, 275, 275, 286, 286, 313, 313, 338, 338, 439, 439, 940, 940, 1623, 1623, 3689, 3689, 3803, 3803]}}, "density_of_states": {"bin_width_cm-1": 200, "percent_of_modes": [67, 18, 3, 0, 3, 0, 0, 0, 3, 0, 0, 0, 0, 0, 0, 0, 0, 0, 3, 3]}, "mean_frequency_cm-1": 435, "mean_frequency_by_element_cm-1": {"Rb": 65, "O": 366, "H": 1598, "Se": 195, "Cl": 132}, "debye_temperature_of_the_mean_frequency_K": 834, "widest_gap_cm-1": 2060, "branch_groups": [{"branches": 48, "range_cm-1": [0, 248], "kinetic_energy_percent": {"Cl": 49, "Rb": 25, "O": 14}}, {"branches": 8, "range_cm-1": [265, 358], "kinetic_energy_percent": {"H": 42, "O": 37, "Se": 13}}, {"branches": 2, "range_cm-1": [427, 479], "kinetic_energy_percent": {"H": 92}}, {"branches": 2, "range_cm-1": [926, 943], "kinetic_energy_percent": {"O": 83, "Se": 17}}, {"branches": 2, "range_cm-1": [1617, 1628], "kinetic_energy_percent": {"H": 92}}, {"branches": 2, "range_cm-1": [3688, 3693], "kinetic_energy_percent": {"H": 96}}, {"branches": 2, "range_cm-1": [3800, 3804], "kinetic_energy_percent": {"H": 93}}], "zero_point_energy_meV_per_atom": 80.9, "vibrational_free_energy_meV_per_atom": {"50 K": 80, "100 K": 74, "200 K": 52, "298 K": 21, "600 K": -115, "1000 K": -348}, "vibrational_entropy_J_per_K_mol_atoms": {"50 K": 6.1, "100 K": 14.7, "200 K": 26.9, "298 K": 34.9, "600 K": 50.1, "1000 K": 61.7}, "isochoric_heat_capacity_J_per_K_mol_atoms": {"50 K": 9.3, "100 K": 15.3, "200 K": 19.5, "298 K": 20.9, "600 K": 22.4, "1000 K": 23.1}, "isochoric_specific_heat_at_298_K_J_per_g_K": 0.539, "mean_on_site_force_constant_N_per_m": {"Rb": 26, "O": 423, "H": 290, "Se": 367, "Cl": 45}, "rms_displacement_along_one_axis_at_298_K_Å": {"Rb": 0.182, "O": 0.193, "H": 0.315, "Se": 0.14, "Cl": 0.176}, "rms_displacement_along_one_axis_at_0_K_Å": {"Rb": 0.06, "O": 0.084, "H": 0.194, "Se": 0.047, "Cl": 0.069}, "rms_displacement_by_axis_at_298_K_Å": {"Rb": {"a": 0.192, "b": 0.18, "c": 0.174}, "O": {"a": 0.209, "b": 0.197, "c": 0.169}, "H": {"a": 0.344, "b": 0.317, "c": 0.28}, "Se": {"a": 0.145, "b": 0.139, "c": 0.135}, "Cl": {"a": 0.172, "b": 0.166, "c": 0.191}}}, "ground_state": {"method": "r²SCAN", "program": "dft", "energy_above_hull_meV_per_atom": 0, "magnetic_order": "none"}, "notes_on_the_results": {"notes": ["The optical frequencies at Γ are without the shift of the longitudinal modes, which takes none above the highest.", "The zone's boundary is listed only where a wave doubles the cell. The softest mode there has 46% of its kinetic energy on Rb, 32% on Cl and 14% on Se, and moves the atoms mostly along a. H moves furthest."]}, "run_times": {"this_property": ["r²SCAN single point (22 atoms, 32 k-points): 29 s on 4 vCPUs (AMD EPYC).", "r²SCAN single point, 166 runs: from 8 s (22 atoms, 32 k-points) to 27 s (44 atoms, 16 k-points) on 16 vCPUs, summing to 49 min.", "r²SCAN DFPT permittivity and Born charges with their ground state (22 atoms, 32 k-points, further k-points of its own for the field's response): 21 s on 16 vCPUs (AMD EPYC).", "phonopy, phonon spectrum and thermal properties from given force constants (22 atoms): 4 s on 4 vCPUs (AMD EPYC).", "phonopy, phonon density of states from given force constants (22 atoms): 3 s on 4 vCPUs (AMD EPYC).", "phonopy, phonon dispersion from given force constants (22 atoms): 2 s on 4 vCPUs (AMD EPYC).", "Together these used 13 vCPU-hours."]}}